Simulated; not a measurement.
{"formula": "Y3NiRu", "space_group": "Pmmn", "property": "Mössbauer parameters", "of": {"nucleus": "99Ru"}, "method": {"name": "r²SCAN", "program": "dft", "known_error": "In our tests its isomer shifts missed 11 measured ones by 0.06 mm/s on average, of a range of 1.9."}, "notes": ["The parameters are for atoms at rest. Velocities are for the γ ray of 89.4 keV. The coupling is eQVzz, for the excited level's tabulated quadrupole moment Q of +231 mb (Stone, IAEA, INDC(NDS)-0833, 2021).", "The isomer shift is against Ru metal, from the density at the nucleus by a straight line that is fitted to the measured shifts of 11 sites. Four of those are complex ions, which we calculated in salts of our own choice. We haven't compared this nucleus's calculated couplings with measured ones."], "structure": {"origin_choice": 2, "cell": {"a": 4.156, "b": 9.003, "c": 6.093}, "sites": [["Y", "2a", 0.25, 0.25, 0.2483], ["Y", "4e", 0.25, 0.0543, 0.7413], ["Ni", "2b", 0.25, 0.75, 0.0425], ["Ru", "2b", 0.25, 0.75, 0.4435]], "relaxed_in": "r²SCAN", "starting_structure": "a calculated one from the Alexandria database"}, "values": {"sites": {"Ru": {"isomer_shift_mm_per_s": 0.15, "quadrupole_coupling_mm_per_s": 0.48, "Vzz_1e21_V_per_m2": 6.21, "asymmetry": 0.47, "Vzz_axis": "along a"}}}, "ground_state": {"method": "r²SCAN", "program": "dft", "energy_above_hull_meV_per_atom": 70, "magnetic_order": "none"}, "notes_on_the_results": {"notes": ["By Löwdin's projections, Ru's d orbitals hold 7.62 electrons, and dxy + dx²−y² − (dxz + dyz)/2 − dz² is −0.11, with z along the axis of Vzz. These counts move charge from anions to cations, so they compare only between sites with like neighbours, and to about 0.03 electron. A positive imbalance makes Vzz more positive, but uneven p orbitals, which aren't counted, often outweigh it."]}, "run_times": {"this_property": ["r²SCAN single point with electric field gradients, 2 runs (10 atoms): 17 s (770 k-points) and 31 s (1,760 k-points) on 16 vCPUs (AMD EPYC).", "r²SCAN single point (10 atoms, 384 k-points): 50 s on 4 vCPUs (AMD EPYC).", "Together these used 16 vCPU-minutes."]}}